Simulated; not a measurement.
{"formula": "Zn2VN3", "space_group": "Cmc2_1", "property": "point defect", "of": {"defect": "Ni on Zn's site"}, "method": {"name": "HSE06 supercell at one k-point, with the atoms held where r²SCAN left them after a search in PBEsol, and corrected for its size", "program": "VASP 6.6.1, with our DFT code for the band gap and the permittivities, and pydefect 0.10.1 for the correction", "known_error": "Twelve levels of V to Ni in five semiconductors, none an oxide or halide, lay 0.2 eV too near the valence band on average and up to 0.75."}, "notes": ["Charges from +4 to −2 were calculated, in a supercell of 72 atoms whose images lie 9.5 Å apart. There, at one mean-value k-point, away from Γ, VASP relaxed 35 defect structures with PBEsol, and then, with r²SCAN, the best at each charge that the defect held. A relaxation stops, often at its first step in the second functional, once it is predicted to gain under 4 meV more in the first or 8 meV in the second, and that gain is counted. One that runs out of steps may have up to 50 meV left. The size correction (after Kumagai and Oba) uses a static permittivity of 14.6 to 17.3 by axis.", "VASP then ran HSE06 on five of the defect's structures and on the perfect cell, with the atoms held. Those are the states that were stable in r²SCAN or might become so, with any other spin that lay lowest in PBEsol but that neither of the two could hold, and the hybrid hasn't tested any other charge. The valence-band top is the perfect cell's highest level, moved by r²SCAN's step from its k-point to the true top, and the gap of 2.3 eV is HSE06's by our DFT code.", "Where Ni has a partly filled d or f shell, its levels are less sure, since its structures and spins come from semilocal functionals, and a hybrid too can misplace such a shell.", "An electron that might trap itself beside it wasn't sought. Only the nearest neighbours are listed, so longer bonds may be left out.", "The remaining notes are on the crystal's structure and ground state.", "The gap in r²SCAN is typically 20 to 30% too narrow, by our tests."], "structure": {"cell": {"a": 9.475, "b": 5.555, "c": 5.225}, "sites": [["Zn", "8b", 0.1665, 0.1642, 0], ["V", "4a", 0, 0.337, 0.4885], ["N", "4a", 0, 0.3548, 0.8453], ["N", "8b", 0.1524, 0.1803, 0.3869]], "relaxed_in": "r²SCAN", "starting_structure": "a calculated one from the Materials Project"}, "values": {"host_band_gap_eV": 2.35, "stable_charges": [1, 0], "transition_levels": [{"charges": "+1/0", "above_valence_band_eV": 0.57, "below_conduction_band_eV": 1.77}]}, "ground_state": {"method": "r²SCAN", "program": "our DFT code", "energy_above_hull_meV_per_atom": 0, "magnetic_order": "none"}, "notes_on_the_results": {"notes": ["As the Fermi level rises through the gap, the defect's charge goes from +1 to 0. (+1/0) lies 0.57 eV above the valence-band top and 1.77 eV below the conduction-band bottom. No negative state was found to be stable in the gap (though the crossing (0/−1) lies only 0.13 eV inside the conduction band).", "Counting from the valence-band top, the study from r²SCAN's energies, in the same gap, has (+1/0) at 0.96 eV; (0/−1) at 2.07 eV.", "At a charge of 0, with two unpaired electrons and 85% of the atoms' spin on one Ni, it has 4 N at 1.98 to 2.00 Å, where Zn had 4 N at 2.01 to 2.06 Å. At a charge of +1, with three unpaired electrons and 67% of the atoms' spin on one Ni, it has 4 N at 1.92 to 1.98 Å, where Zn had 4 N at 2.01 to 2.06 Å.", "In HSE06 some of the charge is in a band at a charge of +4, so that state is left out."]}, "run_times": {"this_property": ["Our DFT code, r²SCAN single point (12 atoms, 72 k-points): 14 s on 4 vCPUs (Intel Xeon).", "Our DFT code, HSE06 single point with band energies (12 atoms, 5×5×5 k-mesh, bands at 5 k-points): 86 s on 16 vCPUs (AMD EPYC).", "Our DFT code, r²SCAN single point with band energies (12 atoms, 126 k-points, bands at 4 k-points): 11 s on 4 vCPUs (Intel Xeon 6975P-C).", "Our DFT code, r²SCAN DFPT Γ-point phonons, permittivity and Born charges with their ground state (12 atoms, 5×5×5 k-mesh, further k-points of its own for the field's response): 2.1 min on 4 vCPUs (Intel Xeon 6975P-C).", "pydefect, finite-size charge corrections, 45 runs: 2 to 4 s each on 4 vCPUs, summing to 1.7 min.", "Its runs, timed or not, include those on the perfect crystal, and the semilocal search for the defect's structures."]}}